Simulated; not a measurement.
{"formula": "Cr4Mn2Zn3N3", "space_group": "C2/c", "property": "magnetic ground state among collinear orders", "method": {"name": "r²SCAN", "program": "dft", "known_error": "On metals of V to Ni other than oxides and halides in our tests, it told rightly whether a magnet has a net moment or is an antiferromagnet in 82 of 96, made strong magnets' net moments 14% too large on average, and gave moments to 13 of 22 that have no magnetic order. Its competing phases and elements may have used any of our builds. Put on one zero, their energies agreed within 0.13 meV per atom in nine of ten, but about one magnetic run in fifty ended in another state."}, "notes": ["The moments are spins alone, and a site's is that within a sphere whose radius is about 0.4 of its atom's shortest bond.", "A label such as Cr1 counts that element's sites, in the structure's order.", "Plain r²SCAN's moments in the antiferromagnetic metals that we tested were about right where the measured ones are large, but 1 to 2 μB too high where those are about 2 μB or less. Plain r²SCAN also gives moments, small or large, to many metals that have no magnetic order."], "caution": "Some of these results are doubtful; see the notes after them.", "structure": {"cell": {"a": 8.528, "b": 4.964, "c": 13.469, "beta": 102.2}, "sites": [["Cr", "8f", 0.1109, 0.0843, 0.0841], ["Cr", "8f", 0.223, 0.0831, 0.4159], ["Mn", "8f", 0.0513, 0.4175, 0.9067], ["Zn", "4e", 0, 0.9258, 0.25], ["Zn", "8f", 0.1704, 0.4125, 0.2506], ["N", "4c", 0.25, 0.25, 0], ["N", "8f", 0.0832, 0.2501, 0.5001]], "relaxed_in": "r²SCAN", "starting_structure": "a calculated one from the Open Quantum Materials Database"}, "values": {"magnetic_order": "antiferromagnetic", "kind_of_order_is_decided_in_this_method": true, "net_moment_μB_per_formula_unit": 0.0, "site_moments_μB": {"Cr1": [2.08, -2.08], "Cr2": [2.08, -2.08], "Mn": [3.2, -3.2]}, "list_of_orders": [{"order": "the ground state's order (spins opposed in all of the Cr1–Cr1 pairs at 2.78 Å, all of the Cr2–Cr2 pairs at 2.78 Å, all of the Cr1–Cr2 pairs at 2.79 Å, none of the Cr2–Mn pairs at 2.79 Å, all of the Cr1–Cr2 pairs at 3.98 Å, all of the Cr2–Cr2 pairs at 3.99 Å and all of the Cr1–Cr1 pairs at 3.99 Å)", "energy_meV_per_magnetic_atom": -240}, {"order": "spins opposed in half of the Cr1–Cr1 pairs at 2.78 Å, all of the Cr2–Cr2 pairs at 2.78 Å, 3/4 of the Cr1–Cr2 pairs at 2.79 Å, none of the Cr2–Mn pairs at 2.79 Å, 3/4 of the Cr1–Cr2 pairs at 3.98 Å, all of the Cr2–Cr2 pairs at 3.99 Å and half of the Cr1–Cr1 pairs at 3.99 Å", "energy_meV_per_magnetic_atom": -191}, {"order": "spins opposed in all of the Cr1–Cr1 pairs at 2.78 Å, all of the Cr2–Cr2 pairs at 2.78 Å, half of the Cr1–Cr2 pairs at 2.79 Å, none of the Cr2–Mn pairs at 2.79 Å, half of the Cr1–Cr2 pairs at 3.98 Å, all of the Cr2–Cr2 pairs at 3.99 Å and all of the Cr1–Cr1 pairs at 3.99 Å", "energy_meV_per_magnetic_atom": -170}, {"order": "Cr opposed to Mn (spins opposed in none of the Cr1–Cr1 pairs at 2.78 Å, none of the Cr2–Cr2 pairs at 2.78 Å, none of the Cr1–Cr2 pairs at 2.79 Å, all of the Cr2–Mn pairs at 2.79 Å, none of the Cr1–Cr2 pairs at 3.98 Å, none of the Cr2–Cr2 pairs at 3.99 Å and none of the Cr1–Cr1 pairs at 3.99 Å)", "energy_meV_per_magnetic_atom": -166}, {"order": "spins opposed in none of the Cr1–Cr1 pairs at 2.78 Å, all of the Cr2–Cr2 pairs at 2.78 Å, none of the Cr1–Cr2 pairs at 2.79 Å, none of the Cr2–Mn pairs at 2.79 Å, all of the Cr1–Cr2 pairs at 3.98 Å, all of the Cr2–Cr2 pairs at 3.99 Å and all of the Cr1–Cr1 pairs at 3.99 Å", "energy_meV_per_magnetic_atom": -132}, {"order": "parallel spins", "energy_meV_per_magnetic_atom": 0}]}, "ground_state": {"method": "r²SCAN", "program": "dft", "energy_above_hull_meV_per_atom": 67}, "notes_on_the_results": {"notes": ["By their coarse meshes of k-points, the list's energies can be several meV off.", "Spins are opposed in all of the Cr1–Cr1 pairs at 2.76 Å and in all of the Cr1–Cr2 pairs at 2.77 Å. The pairs that N bridges at over 140° are Cr–N–Cr at 3.96 Å (180°), all opposed; Cr–N–Mn at 4.04 Å (177°), all parallel; and Mn–N–Mn at 4.12 Å (180°), all opposed.", "This is the lowest state found from 69 collinear starts. The list's distances and energies, per Cr or Mn atom, are from rougher runs with fewer k-points, on the structure relaxed from parallel spins. With the two compared states relaxed and with the full k-points, this state lies 256 meV per Cr or Mn atom below parallel spins. The list leaves out further states, from −157 up."]}}